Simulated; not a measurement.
{"formula": "La6Zn5In", "space_group": "Cmmm", "property": "relaxed structure and formation energy", "method": {"name": "r²SCAN", "program": "dft", "known_error": "On alloys and other crystals with few anions or none in our tests, it missed measured formation enthalpies by 0.05 eV per atom and volumes by 1.5% on average. Its competing phases and elements may have used any of our builds. Put on one zero, their energies agreed within 0.13 meV per atom in nine of ten, but about one magnetic run in fifty ended in another state."}, "notes": ["A learned potential took the relaxation's first steps, and DFT finished it. No distortion of lower symmetry was looked for, except any that an order of spins or orbitals brings, so the crystal may be unstable against one.", "The hull is built from a list of measured and predicted phases of these elements, in the same method. Most of those were relaxed by a learned potential and then loosely by DFT, which in a few left the potential's cell as it was.", "The states at the Fermi level are averaged over about 0.1 eV.", "A label such as La1 counts that element's sites, in the structure's order.", "The formation energy is relative to double hcp La, hcp Zn and tetragonal In.", "Our list of phases has no other structure of this formula, so none was compared."], "structure": {"cell": {"a": 5.36, "b": 16.1, "c": 7.582}, "sites": [["La", "4k", 0, 0, 0.2372], ["La", "8n", 0, 0.3292, 0.2424], ["Zn", "2b", 0.5, 0, 0], ["Zn", "4i", 0, 0.1653, 0], ["Zn", "4j", 0, 0.1642, 0.5], ["In", "2c", 0.5, 0, 0.5]], "relaxed_in": "r²SCAN", "before_relaxation": {"source": "a calculated one from the Alexandria database", "space_group": "Cmmm", "cell": {"a": 5.36, "b": 16.116, "c": 7.604}, "sites": [["La", "4k", 0, 0, 0.2392], ["La", "8n", 0, 0.3293, 0.2447], ["Zn", "2b", 0.5, 0, 0], ["Zn", "4i", 0, 0.1655, 0], ["Zn", "4j", 0, 0.1643, 0.5], ["In", "2c", 0.5, 0, 0.5]]}}, "values": {"formation_energy_eV_per_atom": -0.369, "energy_above_hull_meV_per_atom": 20, "cohesive_energy_eV_per_atom": 3.15, "band_gap_eV": 0.0, "states_at_fermi_level_per_eV_per_atom": 1.11, "unenhanced_sommerfeld_coefficient_mJ_per_K2_per_mol_of_atoms": 2.62, "density_g_per_cm3": 6.47, "volume_Å3_per_atom": 27.26, "magnetic_order": "none", "dimensions_of_bonding": 3, "is_polar": false, "nearest_neighbours_Å": {"La–Zn": 3.21, "La–In": 3.34}, "neighbours": {"La1": "6 Zn (2 at 3.21, 2 at 3.23 and 2 at 3.31 Å), 2 In at 3.34 Å and 6 La (1 at 3.60, 4 at 3.84 and 1 at 3.98 Å)", "La2": "7 Zn at 3.22 to 3.32 Å, 1 In at 3.37 Å and 6 La at 3.68 to 3.91 Å", "Zn1": "8 La (4 at 3.23 and 4 at 3.31 Å)", "Zn2": "8 La (2 at 3.21, 2 at 3.22 and 4 at 3.25 Å) [cube]", "Zn3": "8 La (2 at 3.30, 2 at 3.31 and 4 at 3.32 Å)", "In": "8 La (4 at 3.34 and 4 at 3.37 Å)"}, "shortest_distances_of_other_pairs_Å": {"Zn–In": 3.76, "Zn–Zn": 3.78}, "lowest_mixture_of_other_formulas": [{"formula": "LaZn", "space_group": "Pm-3m", "share_of_atoms": 0.611, "formation_energy_eV_per_atom": -0.329, "structure_is_from": "the Materials Project"}, {"formula": "La5In3", "space_group": "I4/mcm", "share_of_atoms": 0.222, "formation_energy_eV_per_atom": -0.547, "structure_is_by_analogy": true}, {"formula": "LaZn2", "space_group": "Imma", "share_of_atoms": 0.167, "formation_energy_eV_per_atom": -0.4, "structure_is_from": "the Materials Project"}], "energy_above_that_mixture_meV_per_atom": 20}, "notes_on_the_results": {"notes": ["The relaxed crystal is itself among the listed phases, one from Alexandria.", "No lower state came from starting with parallel or opposed spins. The first, coarse run had moments, which died in the relaxation."]}, "run_times": {"relaxation_and_ground_state": ["The learned potential PET-MAD, first guess at the structure, which DFT may not use (12 atoms): 14 s on 4 vCPUs (AMD EPYC).", "r²SCAN single point, 2 runs (12 atoms): 22 s (144 k-points, light settings) and 26 s (24 k-points, spin-polarised) on 4 vCPUs (AMD EPYC).", "r²SCAN single point, 16 runs: from 11 s to 28 s (both of those: 12 atoms, 144 k-points, spin-polarised, light settings) on 16 vCPUs (AMD EPYC), summing to 5.0 min.", "r²SCAN relaxation, 2 runs (12 atoms, 144 k-points, spin-polarised): 36 s (4 steps) and 48 s (5 steps) on 16 vCPUs (AMD EPYC).", "r²SCAN single point with band energies (12 atoms, 144 k-points, bands at 116 k-points): 18 s on 16 vCPUs (AMD EPYC).", "Together these used 1.9 vCPU-hours."]}}